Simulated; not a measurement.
{"compound": "Co(C8H5F3NO)3", "formula": "C24H15CoF9N3O3", "g_per_mol": 623.3, "ligands_with_charges_guessed_from_their_bond_lengths": {"C8H5F3NO": "[O-]C(=Cc1ccccn1)C(F)(F)F, bound by 1 N and 1 O"}, "crystal": "The start is a measured structure (at 293 K, Büyükyazi et al., 2014, doi:10.1021/ic501157e; COD 4341189). As it's used here, it's in P2_1/c and is made of molecules, with 4 C24H15CoF9N3O3 in a primitive cell.", "method": "Plane-wave PAW DFT in VASP 6.6.1, at 520 eV, without spin–orbit coupling. rev-vdW-DF2 relaxed the crystal, with its cell and in its starting symmetry unless a mode at Γ proved clearly unstable, and the free molecule. r²SCAN-D4, r²SCAN+rVV10 and, in all but the dearest crystals, PBE0-D4 are single points on those structures. The compound is taken to stay this crystal and to evaporate whole: melting, other crystal forms, the loss of a ligand and decomposition weren't calculated, so a value doesn't show that it can be sublimed. Each molecule is in a cube that keeps it over 9 Å from its images, with a dipole correction. The crystal's k-mesh is 2×2×1 for its energies, in a primitive cell of 8.7×13.7×20.4 Å, and repeats over at least 10.5 Å for its relaxation. PBE0's exact exchange is cut off at 7 Å in both phases. No larger or smaller molecule was tried in the vapour. Its vibrations weren't calculated, so it has no vapour pressure, and the crystal's stability is untested.", "known_errors": ["In a check against measurements, rev-vdW-DF2 met our marks for enthalpies and temperatures, but missed our mark for changes between like compounds. They're mostly halides, carbonyls, cyclopentadienyls and β-diketonates, with no amide or alkoxide. Some vibrations, single points and gases' shapes were redone after its first scores.", "On 69 measured crystals the enthalpy's mean error was 13% in rev-vdW-DF2, 13% in r²SCAN-D4, 19% in r²SCAN+rVV10 and 11% in PBE0-D4, with biases of +8%, +3%, +17% and +3%. Part of that is the measurements', as two of one compound differ by 13% on average, in the 39 that have several. In rev-vdW-DF2 the change between 92 like pairs was off by 14 kJ/mol (81% of its mean size), with the right sign in 40 of the 53 changes of 10 kJ/mol or more.", "On 29, the kelvins at which a measured pressure is reached were off by 8%, 12%, 8% and 12%, in that order of methods, and the pressures by a mean 1.0, 1.6, 1.0 and 1.7 powers of ten. For the 16 metal-organics, hypothetical packings included, log10 of the calculated pressure over the measured one averaged +1.2, +1.9, +0.1 and +2.4, and 9 M(acac)3's entropies of sublimation were 12 to 20% too high, which r²SCAN+rVV10's high enthalpies offset.", "Hypothetical packings were off by 24% in 25 enthalpies and 15% in 6 temperatures, in rev-vdW-DF2. The worst temperature, ZrBr4's, was off by -44%.", "A second DFT program, our DFT code, repeated 44 early crystals' static energies on the same structures. It differed by a mean 1.5% in r²SCAN+rVV10, but was always lower in rev-vdW-DF2: by 4 to 7% for compounds with carbon, and by up to 18% for halides.", "In small crystals, 680 eV (six tested) or finer grids (five) moved the static energies by 0.6% at most. Another 3 Å on the least vacuum and the mesh's least repeat (eleven) moved them by up to 0.3%, or 2% in SbI3. A larger cell for the vibrations moved six crystals' entropies by up to 1.6%, and their lowest optical modes by up to 7%, but in 39 whose first cell had forces of over 0.04 eV/Å it moved the entropy by up to 6%, and in 17 of those a low mode by 10 to 58%. ", "For a random 30 early molecules of over 35 atoms, a longer search of the gas's shapes, from another seed, gained at most 0.6 kJ/mol (0.3% of the static energy). "], "spin": {"net_unpaired_electrons": "0", "about": "The lowest that was found in r²SCAN, for the molecule in its starting shape. It's held in both phases, with the crystal's molecules parallel.", "others_in_kJ_per_mol_above_it": {"2": 109, "4": 167}}, "sublimation": [{"change": "Co(C8H5F3NO)3, crystal → Co(C8H5F3NO)3, gas", "static_energy_kJ_per_mol": {"rev-vdW-DF2": 162.0, "r²SCAN-D4": 159.8, "r²SCAN+rVV10": 183.9, "PBE0-D4": 150.8, "range": "33.1 kJ/mol, 20% of their mean size"}, "enthalpy_at_298_K_kJ_per_mol_guessed_as_2RT_less": {"rev-vdW-DF2": 157.0, "r²SCAN-D4": 154.8, "r²SCAN+rVV10": 179.0, "PBE0-D4": 145.9, "range": "33.1 kJ/mol, 21% of their mean size"}}], "parts_of_the_first_static_energy_kJ_per_mol": {"parting_the_rigid_molecules_in_rev-vdW-DF2": 175.3, "their_relaxing_in_the_gas_in_rev-vdW-DF2": -13.4, "the_D4_term_of_r²SCAN-D4": 96.0, "the_D4_term_of_PBE0-D4": 155.1}, "in_rev-vdW-DF2": {"mean_bonds_Å": {"measured": {"Co–O": 1.89, "Co–N": 1.962}, "relaxed_crystal": {"Co–O": 1.902, "Co–N": 1.952}, "gas": {"Co–O": 1.891, "Co–N": 1.949}}, "crystal": {"density_g_per_cm3": 1.736, "short_contacts_between_molecules_Å": {"F···H": 2.42, "C···C": 3.31, "O···H": 2.5, "Co···C": 4.33}, "space_group": "P2_1/c", "hall_symbol": "-P 2ybc", "cell_Å_and_degrees": [8.652, 13.66, 20.885, 90.0, 104.957, 90.0], "fractional_sites": "Co 0.4942 0.6914 0.1446; F 0.0084 0.8570 0.9807; F 0.0667 0.7071 0.9569; F 0.2281 0.8275 0.9494; F 0.1165 0.4434 0.1137; F 0.1321 0.4357 0.2199; F 0.0330 0.5669 0.1630; F 0.7517 0.9610 0.0353; F 0.7959 0.9767 0.1431; F 0.5509 0.9869 0.0797; O 0.3661 0.7408 0.0632; O 0.3328 0.5946 0.1344; O 0.6237 0.8059 0.1482; N 0.3814 0.7621 0.2007; N 0.6368 0.6306 0.2219; N 0.6058 0.6173 0.0906; C 0.2098 0.8253 0.2898; C 0.8503 0.5596 0.3366; C 0.7527 0.5035 0.0120; C 0.3737 0.8051 0.3116; C 0.9030 0.6233 0.2942; C 0.6751 0.4594 0.0555; C 0.1374 0.8195 0.2226; C 0.6919 0.5306 0.3198; C 0.7565 0.6047 0.0093; C 0.1495 0.7940 0.1077; C 0.4233 0.5282 0.2443; C 0.6983 0.7668 0.0479; C 0.4540 0.7756 0.2656; C 0.7929 0.6568 0.2379; C 0.6036 0.5187 0.0934; C 0.2245 0.7892 0.1773; C 0.5845 0.5647 0.2612; C 0.6841 0.6621 0.0497; C 0.2242 0.7754 0.0587; C 0.3153 0.5435 0.1848; C 0.6703 0.8283 0.0951; C 0.1324 0.7928 0.9868; C 0.1502 0.4972 0.1710; C 0.6923 0.9378 0.0877; H 0.1412 0.8475 0.3245; H 0.9327 0.5322 0.3817; H 0.8073 0.4592 0.9803; H 0.4397 0.8106 0.3636; H 0.0275 0.6467 0.3042; H 0.6667 0.3800 0.0583; H 0.0124 0.8408 0.2030; H 0.6466 0.4797 0.3510; H 0.8182 0.6422 0.9770; H 0.0260 0.8196 0.0935; H 0.3902 0.4807 0.2805; H 0.7411 0.7976 0.0075; H 0.5820 0.7611 0.2810; H 0.8273 0.7081 0.2040; H 0.5394 0.4872 0.1271"}, "gas": {"Co(C8H5F3NO)3": {"search": "The learned potential OrbMol-v2 relaxed 16 shaken starts, with any groups turned, and no other isomer tried. DFT relaxed the shape that it has in the crystal's start, and the potential's lowest. They ended within 0.3 kJ/mol.", "ligand_atoms_at_bonding_distance": "Co has 3 N and 3 O", "dipole_D": 8.26, "structure_Å": "Co -0.102 0.174 0.297; F 1.892 -3.081 -3.187; F 0.296 -3.672 -1.799; F 2.365 -3.513 -1.086; F -3.370 -0.799 -2.880; F -3.417 1.300 -3.529; F -1.621 0.085 -3.871; F 3.514 -1.000 3.804; F 3.055 1.140 3.603; F 4.001 0.057 1.944; O 0.823 -1.369 -0.288; O -1.311 -0.193 -1.112; O 1.315 0.532 1.494; N 0.850 1.353 -0.932; N -1.161 1.634 1.026; N -1.030 -1.063 1.484; C 1.916 3.180 -2.749; C -2.470 3.831 2.153; C -2.383 -3.029 2.929; C 1.561 3.589 -1.457; C -1.598 3.052 2.923; C -3.053 -2.272 1.962; C 1.801 1.845 -3.079; C -2.700 3.470 0.840; C -1.050 -2.764 3.175; C 1.367 -0.490 -2.453; C -2.402 1.944 -1.061; C 0.990 -1.447 2.816; C 1.038 2.645 -0.591; C -0.970 1.975 2.322; C -2.338 -1.311 1.267; C 1.306 0.904 -2.143; C -2.063 2.340 0.273; C -0.365 -1.753 2.460; C 1.192 -1.480 -1.526; C -2.059 0.739 -1.617; C 1.688 -0.364 2.361; C 1.441 -2.935 -1.908; C -2.621 0.338 -2.978; C 3.068 -0.054 2.929; H 2.302 3.897 -3.476; H -2.969 4.701 2.583; H -2.903 -3.809 3.487; H 1.675 4.621 -1.126; H -1.393 3.276 3.970; H -4.106 -2.429 1.733; H 2.119 1.475 -4.054; H -3.394 4.034 0.215; H -0.498 -3.315 3.938; H 1.675 -0.764 -3.460; H -3.062 2.604 -1.620; H 1.461 -2.091 3.555; H 0.748 2.920 0.422; H -0.258 1.363 2.873; H -2.812 -0.724 0.483"}}}, "run_times": ["r²SCAN single point on a molecule, to choose its spin, in VASP, 3 runs (55 atoms): 250 to 556 s each on 16 vCPUs (AMD EPYC, Intel Xeon).", "rev-vdW-DF2 relaxation of a crystal and its cell in VASP (220 atoms): 4,560 s on 32 vCPUs (AMD EPYC).", "single points on a crystal, up to r²SCAN+rVV10, in VASP (220 atoms): 1,894 s on 32 vCPUs (AMD EPYC).", "single points on a crystal, up to PBE0, in VASP (220 atoms): 22,835 s on 32 vCPUs (AMD EPYC).", "rev-vdW-DF2 single point on a molecule in its crystal's shape, in VASP (55 atoms): 689 s on 16 vCPUs (AMD EPYC).", "a search of a molecule's shapes, with the learned potential OrbMol-v2 (55 atoms): 66 s on 8 vCPUs (AMD EPYC).", "rev-vdW-DF2 relaxation of a molecule in VASP, 2 runs (55 atoms): 2,245 to 3,770 s each on 16 vCPUs (AMD EPYC, Intel Xeon).", "single points on a molecule, up to r²SCAN+rVV10, in VASP (55 atoms): 1,609 s on 16 vCPUs (AMD EPYC).", "single points on a molecule, up to PBE0, in VASP (55 atoms): 3,637 s on 16 vCPUs (AMD EPYC)."]}